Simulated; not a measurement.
{"formula": "Ba8CuIn2", "space_group": "C2/m", "property": "a calculation that gave no result", "of": {"calculation": "the spins' linear response", "settings": {"transition": "Néel", "functional": "r2SCAN"}}, "method": {"name": "the spins' linear response, for the crystal as relaxed in r²SCAN", "program": "dft"}, "caution": "The crystal's structure or ground state is in some doubt; see the notes after the results.", "structure": {"cell": {"a": 21.141, "b": 5.999, "c": 8.191, "beta": 107.4}, "sites": [["Ba", "4i", 0.0981, 0, 0.4294], ["Ba", "4i", 0.1568, 0, 0.9574], ["Ba", "4i", 0.2918, 0, 0.7052], ["Ba", "4i", 0.4725, 0, 0.2044], ["Cu", "2a", 0, 0, 0], ["In", "4i", 0.3163, 0, 0.2934]], "relaxed_in": "r²SCAN", "starting_structure": "a calculated one from the Alexandria database"}, "ground_state": {"method": "r²SCAN", "program": "dft", "energy_above_hull_meV_per_atom": 38, "magnetic_order": "antiferromagnetic"}, "notes_on_the_results": {"notes": ["The calculation in r²SCAN gave no ordering temperature. The response couldn't be completed, as happens where a moment dies on the finer mesh or the state is unstable, so there are no values.", "The remaining notes are on the crystal's structure and ground state.", "Only some starts reach its moments, and DFT often gives such a metal moments that the real one lacks, so this one's may not be real."]}, "run_times": {"this_calculation": ["r²SCAN single point (11 atoms, 36 k-points, spin-polarised, light settings): 48 s on 4 vCPUs (AMD EPYC).", "r²SCAN single point with exchange couplings, stopped by an error (11 atoms, 225 k-points, spin-polarised): 4.1 min on 32 vCPUs (AMD EPYC).", "Together these used 2.2 vCPU-hours."]}}